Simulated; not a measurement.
{"formula": "Y6IrAg5", "space_group": "Cmmm", "property": "Bader charges", "method": {"name": "r²SCAN, with Bader's analysis of the density", "program": "our DFT code", "known_error": "In our tests on over 100 crystals, our DFT code's and VASP's mean charges of an element differed by 0.01 e in the median, and by about 0.3 e at most, in perchlorates, where our DFT code's match a calculation with all the electrons."}, "notes": ["Sites are numbered by element in the order of the structure's list, and are given only where an element's atoms differ by 0.05 e or more.", "A Bader charge is not an oxidation state: in a salt it's usually smaller, and in an alloy it also counts how the atoms share the space.", "Our own script averages the atoms' charges, and gives any maximum of the density on a bond between two like atoms of a non-metal or metalloid to those atoms.", "Electrons between the atoms, as in an electride, count as an atom's unless the density has a maximum there.", "The values leave out spin–orbit coupling."], "values": {"mean_charges_e": {"Y": 1.61, "Ir": -2.5, "Ag": -1.43}, "charges_of_unlike_sites_e": {"Ag1": -1.4, "Ag2": -1.39, "Ag3": -1.48}, "mean_basin_volumes_Å3": {"Y": 16.5, "Ir": 33.3, "Ag": 28.9}}, "structure": {"cell": {"a": 5.053, "b": 15.205, "c": 7.214}, "sites": [["Y", "4k", 0, 0, 0.2349], ["Y", "8n", 0, 0.3411, 0.2432], ["Ir", "2b", 0.5, 0, 0], ["Ag", "2c", 0.5, 0, 0.5], ["Ag", "4i", 0, 0.1758, 0], ["Ag", "4j", 0, 0.1665, 0.5]], "relaxed_in": "r²SCAN", "starting_structure": "a calculated one from the Alexandria database"}, "ground_state": {"method": "r²SCAN", "program": "our DFT code", "energy_above_hull_meV_per_atom": 1, "magnetic_order": "none"}, "run_times": {"this_property": ["Our DFT code, r²SCAN single point with Bader charges (12 atoms, 320 k-points): 15 s on 16 vCPUs (AMD EPYC)."]}}